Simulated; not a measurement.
{"material": "amorphous Fe₇₃P₁₉B₈", "nominal_atomic_percent": {"B": 8.0, "Fe": 73.0, "P": 19.0}, "how_its_cells_were_made": "The learned potential PET-OMat-S 1.0 cooled 4 melts of about 100 atoms (starting temperature 2300 to 2500 K) at 63 to 69 K/ps, with its pressure corrected to DFT's, to 45% of their starting temperature, and then to 300 K in a few ps. VASP, in r²SCAN at one k-point, with collinear spin from a ferromagnetic start, then relaxed each glass's atoms and volume at 0 K. So fast a quench leaves more disorder than a real glass has, and the composition may really crystallise or unmix.", "cell": "Number 3 of 3. One cell's values scatter about the glass's.", "atoms_in_the_cell": {"B": 8, "Fe": 71, "P": 18}, "structure": {"method": "A learned potential's quench, relaxed in r²SCAN by VASP.", "cubic_cell_side_angstrom": 10.324, "positions_angstrom": {"B": [[8.41, 7.66, 1.51], [2.8, 2.75, 4.59], [3.2, 9.78, 6.44], [2.78, 0.23, 0.09], [9.33, 4.33, 3.78], [2.75, 4.63, 8.82], [6.53, 8.73, 4.25], [1.95, 3.92, 5.78]], "Fe": [[5.51, 6.83, 3.77], [1.57, 6.37, 1.54], [7.48, 9.71, 6.0], [10.15, 0.96, 1.77], [4.45, 1.37, 0.3], [0.75, 0.15, 9.86], [1.0, 4.72, 3.99], [2.27, 8.46, 10.15], [4.92, 2.54, 4.84], [2.99, 6.61, 3.51], [8.68, 9.64, 0.84], [1.33, 3.76, 7.72], [9.42, 1.83, 7.33], [1.1, 9.88, 6.76], [9.8, 7.51, 10.27], [6.34, 3.32, 0.55], [0.08, 2.71, 9.7], [1.44, 2.04, 3.25], [9.69, 4.92, 8.19], [2.03, 2.03, 1.02], [2.22, 4.4, 0.31], [2.26, 8.47, 4.95], [5.37, 6.85, 7.61], [1.07, 1.93, 5.63], [6.04, 5.11, 5.79], [4.47, 5.6, 1.46], [6.6, 8.71, 2.09], [4.91, 8.74, 5.71], [8.29, 4.8, 0.18], [7.58, 1.16, 2.17], [6.06, 9.54, 8.32], [5.44, 1.9, 8.56], [3.49, 5.19, 7.15], [7.8, 3.03, 8.85], [7.1, 7.28, 5.75], [4.55, 9.25, 0.5], [9.65, 7.26, 7.28], [10.03, 3.84, 5.82], [0.11, 8.61, 2.12], [8.19, 7.63, 3.56], [9.52, 5.99, 2.26], [3.14, 0.52, 4.71], [9.97, 8.45, 5.23], [3.93, 1.74, 2.83], [9.38, 2.23, 4.01], [8.53, 9.97, 3.64], [6.93, 6.16, 1.76], [2.86, 2.42, 9.2], [5.09, 0.66, 6.51], [7.94, 3.74, 2.45], [5.57, 4.15, 3.06], [1.4, 6.23, 8.78], [0.13, 3.69, 1.85], [9.28, 5.99, 5.17], [2.78, 4.08, 2.7], [6.83, 0.53, 10.19], [4.68, 4.1, 9.24], [2.26, 10.08, 2.07], [3.38, 0.1, 8.41], [7.05, 7.94, 10.12], [3.69, 4.63, 4.83], [0.74, 10.22, 3.95], [7.47, 5.82, 8.27], [4.38, 9.07, 3.3], [7.06, 2.39, 6.26], [8.89, 9.61, 8.71], [5.95, 0.4, 4.17], [3.21, 2.36, 6.69], [1.36, 6.04, 6.12], [3.66, 6.41, 9.66], [2.73, 7.87, 7.37]], "P": [[0.14, 5.25, 0.08], [5.53, 0.39, 1.91], [7.41, 0.94, 7.9], [7.57, 7.98, 7.81], [6.11, 5.69, 10.04], [0.7, 8.49, 8.55], [8.0, 4.29, 6.77], [7.45, 5.47, 3.88], [0.72, 6.99, 3.83], [4.3, 8.41, 8.82], [3.5, 7.68, 1.64], [8.56, 2.4, 0.65], [5.14, 3.46, 6.95], [1.28, 1.5, 7.93], [4.1, 3.34, 1.1], [9.57, 0.42, 5.56], [7.02, 2.39, 3.98], [3.94, 6.76, 5.59]]}}, "density": {"method": "The volume that VASP's r²SCAN gave after the learned potential's quench.", "known_error": "Against 31 measured amorphous metals it was 3% high on average, and its root-mean-square error in a change was 9%.", "g_per_cm3": 6.96}}